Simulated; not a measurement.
{"formula": "Bi2CdGeO6", "space_group": "Pbcn", "property": "band gap", "method": {"name": "HSE06, without phonons or spin–orbit coupling, but for the values that name the coupling", "program": "dft", "known_error": "In our tests on 56 compounds of Tl, Pb or Bi, HSE06 without spin–orbit coupling missed the measured gap by 0.5 eV on average, and was usually too wide."}, "notes": ["The change that spin–orbit coupling makes to the gap is from HSE06 made self-consistent with it.", "HSE06's band edges weren't searched for again with the coupling, so its gap with that may really be narrower.", "In our tests on 16 gaps under 4 eV, HSE06 with the coupling was 0.2 eV narrower than measured on average, and it can be 1 eV narrower in an ionic crystal."], "caution": "The crystal's structure or ground state is in some doubt; see the notes after the results.", "values": {"band_gap_eV": 3.16, "gap_type": "direct", "valence_top_at": "Γ", "conduction_bottom_at": "Γ", "least_direct_gap_eV": 3.16, "band_gap_with_spin_orbit_eV": 2.97, "least_direct_gap_with_spin_orbit_eV": 2.97}, "structure": {"cell": {"a": 10.507, "b": 10.136, "c": 5.629}, "sites": [["Bi", "8d", 0.2416, 0.1094, 0.2113], ["Cd", "4c", 0, 0.3887, 0.25], ["Ge", "4c", 0, 0.8481, 0.25], ["O", "8d", 0.0732, 0.2492, 0.5314], ["O", "8d", 0.1227, 0.0529, 0.8699], ["O", "8d", 0.1474, 0.4713, 0.0094]], "relaxed_in": "r²SCAN", "starting_structure": "a calculated one from the Materials Project"}, "ground_state": {"method": "r²SCAN", "program": "dft", "energy_above_hull_meV_per_atom": 0, "band_gap_eV": 2.45, "band_gap_with_spin_orbit_eV": 2.27, "magnetic_order": "none"}, "notes_on_the_results": {"notes": ["The remaining notes are on the crystal's structure and ground state.", "The ground state's band edges weren't searched for again with spin–orbit coupling, so its gap with that may be too wide."]}, "run_times": {"this_property": ["HSE06 single point with band energies (40 atoms, 16 k-points, bands at 1 k-point): 44 s on 32 vCPUs (AMD EPYC).", "HSE06 single point (40 atoms, 12 k-points): 35 s on 16 vCPUs (AMD EPYC).", "HSE06+SOC single point (40 atoms, 12 k-points): 2.3 min on 32 vCPUs (AMD EPYC).", "Together these used 1.8 vCPU-hours."]}}